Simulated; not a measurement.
{"formula": "Rb3AgHg2Cl8", "space_group": "P-3m1", "property": "spin–orbit splittings at the band edges", "method": {"name": "r²SCAN with spin–orbit coupling", "program": "dft", "known_error": "In our tests on 11 semiconductors with no atom heavier than tellurium, r²SCAN's split-off energies were typically 5% under the measured ones (in Carrier and Wei, arXiv:cond-mat/0403409), while its gaps are usually too narrow, and its spin splittings have had only one test against measurement (Sakano et al., arXiv:1205.3005)."}, "notes": ["The bands, and so the gap, were made self-consistent with spin–orbit coupling, with no atom moved.", "The crystal has an inversion, which with time reversal keeps every level twofold, so no band's spins are split.", "The remaining notes are on the crystal's structure and ground state.", "r²SCAN+rVV10 puts Cu's and Ag's filled d levels too high, so such a compound's gap is typically 1 to 2 eV too narrow, and can close."], "values": {"r²SCAN_gap_without_the_coupling_eV": 1.78, "r²SCAN_gap_with_the_coupling_eV": 1.72, "valence_top_at": "Γ", "conduction_bottom_at": "Γ", "valence_spin_splitting_meV": 0, "valence_spin_splitting_coefficient_α_eV_Å": 0, "conduction_spin_splitting_meV": 0, "conduction_spin_splitting_coefficient_α_eV_Å": 0}, "structure": {"cell": {"a": 7.226, "c": 9.462}, "sites": [["Rb", "1a", 0, 0, 0], ["Rb", "2d", "1/3", "2/3", 0.406], ["Ag", "1b", 0, 0, 0.5], ["Hg", "2d", "1/3", "2/3", 0.8248], ["Cl", "2d", "1/3", "2/3", 0.077], ["Cl", "6i", 0.1614, 0.8386, 0.6823]], "relaxed_in": "r²SCAN+rVV10", "starting_structure": "a calculated one from the Alexandria database"}, "ground_state": {"method": "r²SCAN+rVV10", "program": "dft", "energy_above_hull_meV_per_atom": 60, "magnetic_order": "none"}, "notes_on_the_results": {"notes": ["Without the coupling, neither edge is a threefold level that lies clear of the other bands, so no split-off energy is given."]}, "run_times": {"this_property": ["r²SCAN single point, 2 runs (14 atoms): 11 s (36 k-points) and 26 s (100 k-points) on 4 vCPUs (Intel Xeon).", "r²SCAN single point with band energies, 2 runs (14 atoms, 36 k-points): 13 s (bands at 8 k-points) and 25 s (bands at 24 k-points) on 4 vCPUs (Intel Xeon).", "r²SCAN+SOC single point with band energies (14 atoms, 36 k-points, with a search for the band edges over many further k-points): 14 s on 16 vCPUs (Intel Xeon).", "Together these used 8.7 vCPU-minutes."]}}